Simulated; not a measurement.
{"formula": "RhPdSb4", "space_group": "P2_1/c", "property": "electric field gradients and quadrupole couplings", "method": {"name": "r²SCAN", "program": "our DFT code", "known_error": "In our tests on 74 crystals, 83 quadrupole couplings of various elements lay typically 10% from the measured ones, and within 25% four times in five, though small ones can be far off."}, "notes": ["The gradients are for atoms at rest. Vzz is the tensor's principal value of largest size. A coupling is the size of eQVzz/h, for the isotope's tabulated quadrupole moment Q (Stone, IAEA, INDC(NDS)-0833, 2021). A site's number counts its element's sites in the structure's order.", "Spin–orbit coupling is left out, which can move the gradients at and beside Sb. In our tests it moved some heavy elements' by next to nothing, and Bi's in Bi₂Se₃ by over half.", "The gradient at Pd is what is left of large parts that cancel. In our repeats of gradients over 0.3 × 10²¹ V/m² that passed our other checks, our DFT code's and VASP's sizes differed by over a quarter at 3 of 36 sites of Pd and 12 of 55 of Pt."], "caution": "Some of these results are doubtful; see the notes after them.", "structure": {"cell": {"a": 6.471, "b": 6.484, "c": 6.486, "beta": 91.14}, "sites": [["Rh", "2a", 0, 0, 0], ["Pd", "2d", 0.5, 0, 0.5], ["Sb", "4e", 0.1184, 0.1285, 0.6326], ["Sb", "4e", 0.3689, 0.6253, 0.6196]], "relaxed_in": "r²SCAN", "starting_structure": "a calculated one from the Alexandria database"}, "values": {"sites": {"Rh": {"Vzz_1e21_V_per_m2": -3.45, "asymmetry": 0.43}, "Pd": {"Vzz_1e21_V_per_m2": -0.95, "asymmetry": 0.22, "isotope": "105Pd", "quadrupole_coupling_size_MHz": 15.1, "highest_NQR_line_MHz": 4.48}, "Sb1": {"Vzz_1e21_V_per_m2": -10.5, "asymmetry": 0.98, "isotope": "121Sb", "quadrupole_coupling_size_MHz": 138, "highest_NQR_line_MHz": 36.7}, "Sb2": {"Vzz_1e21_V_per_m2": -10.7, "asymmetry": 0.32, "Vzz_axis": "towards a neighbouring Rh", "isotope": "121Sb", "quadrupole_coupling_size_MHz": 141, "highest_NQR_line_MHz": 41.5}}}, "ground_state": {"method": "r²SCAN", "program": "our DFT code", "energy_above_hull_meV_per_atom": 63, "magnetic_order": "none"}, "notes_on_the_results": {"notes": ["By Löwdin's projections, Sb1's p orbital along the axis of Vzz holds 1.14 electrons, and the two across it 1.04 each on average; Sb2's p orbital along the axis of Vzz holds 1.14 electrons, and the two across it 1.05 each on average. These counts move charge from anions to cations, so they compare only between sites with like neighbours, and to about 0.03 electron. In our tests an imbalance of under 0.2 electron followed the gradient poorly.", "At Rh and Pd, a coarser mesh of k-points may change the gradient by up to a quarter, or by 0.04 × 10²¹ V/m² where it is small.", "Where the asymmetry is near 1, Vzz's sign and axis say little."]}, "run_times": {"this_property": ["Our DFT code, r²SCAN single point with electric field gradients, 2 runs (12 atoms): 12 s (320 k-points) and 23 s (686 k-points) on 16 vCPUs (AMD EPYC).", "Our DFT code, r²SCAN single point (12 atoms, 320 k-points): 18 s on 16 vCPUs (AMD EPYC).", "Together these used 14 vCPU-minutes."]}}